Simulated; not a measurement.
{"formula": "MgSnP2", "space_group": "I-42d", "property": "point defect", "of": {"defect": "Gd on Mg's site"}, "method": {"name": "HSE06 supercell at one k-point, with the atoms held where r²SCAN left them after a search in PBEsol, and corrected for its size, with the 4f electrons of Gd held in the core, as many as Gd³⁺ has", "program": "VASP 6.6.1, with our DFT code for the band gap and the permittivities, and pydefect 0.10.1 for the correction", "known_error": "This sort of defect wasn't checked systematically, but donors' levels deeper than 0.1 eV were 0.3 eV from measured ones on average, and anion vacancies' 0.5 eV; any level at which the 4f shell of Gd gains or loses an electron is missing, and so is any charge that needs one."}, "notes": ["Charges from +1 to −3 were calculated, in a supercell of 48 atoms whose images lie 11.0 Å apart. There, at one mean-value k-point, away from Γ, VASP relaxed 19 defect structures with PBEsol, and then, with r²SCAN, the best at each charge that the defect held. A relaxation stops, often at its first step in the second functional, once it is predicted to gain under 4 meV more in the first or 8 meV in the second, and that gain is counted. One that runs out of steps may have up to 50 meV left. The size correction (after Kumagai and Oba) uses a static permittivity of 10.4 to 11.1 by axis.", "VASP then ran HSE06 on four of the defect's structures and on the perfect cell, with the atoms held. Those are the states that were stable in r²SCAN or might become so, and the hybrid hasn't tested any other charge. The valence-band top is the perfect cell's highest level, moved by r²SCAN's step from its k-point to the true top, and the gap of 2.1 eV is HSE06's by our DFT code. These values leave out spin–orbit coupling, which hardly changes the ground state's gap.", "The 4f electrons of Gd are held in the core, so any band edge, level or trapping that they would bring is left out.", "Only the nearest neighbours are listed, so longer bonds may be left out.", "A shallow level's depth isn't the hybrid's own, since the model takes its mass and permittivity from the study in r²SCAN.", "The remaining notes are on the crystal's structure and ground state.", "The gap in r²SCAN is typically 20 to 30% too narrow, by our tests."], "structure": {"cell": {"a": 5.901, "c": 11.496}, "sites": [["Mg", "4a", 0, 0, 0], ["Sn", "4b", 0, 0, 0.5], ["P", "8d", 0.2537, 0.25, 0.125]], "relaxed_in": "r²SCAN", "starting_structure": "a calculated one from the Materials Project"}, "values": {"host_band_gap_eV": 2.09, "stable_charges": [1, 0], "further_charges_may_be_stable": true, "transition_levels": [{"charges": "+1/0", "above_valence_band_eV": 2.07, "below_conduction_band_eV": 0.02, "kind": "shallow donor"}]}, "ground_state": {"method": "r²SCAN", "program": "our DFT code", "energy_above_hull_meV_per_atom": 0, "magnetic_order": "none"}, "notes_on_the_results": {"notes": ["As the Fermi level rises through the gap, the defect's charge goes from +1 to 0. (+1/0) is shallow: no deeper state of its electron was found, and a hydrogen-like model with a calculated band mass of 0.19 free-electron masses binds it by roughly 0.022 eV. No negative state was found to be stable in the gap (but no starting structure put a second electron into the first one's distortion).", "Counting from the valence-band top, the study from r²SCAN's energies, in the same gap, has (+1/0) at 1.92 eV. That study's energy at a charge of 0 isn't plain r²SCAN's, whose self-interaction tends to spread a carrier. The trapped electron's energy is taken from its orbital, as calculated in the same structure without that carrier. Not all of that study's levels are settled.", "At a charge of +1, it has 4 P at 2.71 Å, where Mg had 4 P at 2.55 Å."]}, "run_times": {"this_property": ["Our DFT code, r²SCAN single point (8 atoms, 75 k-points): 9 s on 4 vCPUs (Intel Xeon Platinum 8488C).", "Our DFT code, HSE06 single point with band energies (8 atoms, 75 k-points, bands at 3 k-points): 26 s on 16 vCPUs (AMD EPYC).", "Our DFT code, r²SCAN single point with band energies (8 atoms, 5×5×5 k-mesh, bands at 4 k-points): 4 s on 4 vCPUs (AMD EPYC 9R45).", "Our DFT code, r²SCAN DFPT Γ-point phonons, permittivity and Born charges with their ground state (8 atoms, 75 k-points, 7×7×7 k-mesh for the density and further k-points of its own for the field's response): 73 s on 4 vCPUs (Intel Xeon 6975P-C).", "pydefect, finite-size charge corrections, 30 runs: 2 to 3 s each on 4 vCPUs, summing to 63 s.", "Its runs, timed or not, include those on the perfect crystal, and the semilocal search for the defect's structures."]}}